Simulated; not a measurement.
{"formula": "Na6MnCl8", "space_group": "Fm-3m", "property": "refractive index and optical absorption", "method": {"name": "r²SCAN+U by independent particles, moved to HSE06's gap, without excitons, local fields, phonons or spin–orbit coupling", "program": "dft", "known_error": "We have no test on magnets, and in our tests on 54 other crystals with direct gaps over 1.2 eV, it missed the refractive index measured below the gap by 3% on average."}, "notes": ["In a magnet one shift for all transitions is crude, and those within an ion's own shell, which colour many such crystals, are missing.", "The onsets share the error of HSE06's gap. We have no test on such salts of divalent manganese, and in our tests on ten ionic halides without moments, to which it gave 4 to 6 eV, HSE06 was 1.1 to 2.6 eV narrower than the measured band gap.", "The remaining notes are on the crystal's structure and ground state.", "In our tests on five chlorides and bromides, the gap in r²SCAN with a U was up to 1.5 eV too narrow.", "r²SCAN+U can choose the wrong magnetic order, or give one to a crystal that really has none."], "caution": "The crystal's structure or ground state is in some doubt; see the notes after the results.", "values": {"refractive_index_at_long_wavelengths": 1.61, "electronic_permittivity": 2.59, "refractive_index_at_589_nm": 1.63, "abbe_number": 46, "onset_of_direct_absorption_at_1_per_μm_eV": 6.11, "onset_above_band_gap_eV": 0.66, "onset_of_direct_absorption_at_10_per_μm_eV": 6.67, "direct_absorption_at_589_nm_per_μm": 0, "efficiency_of_an_ideal_solar_cell_0.5_μm_thick_by_direct_absorption_percent": 0.0}, "structure": {"cell": {"a": 11.17}, "sites": [["Na", "24d", 0, 0.25, 0.25], ["Mn", "4a", 0, 0, 0], ["Cl", "8c", 0.25, 0.25, 0.25], ["Cl", "24e", 0.2299, 0, 0]], "relaxed_in": "r²SCAN+U (U = 1.7 eV on Mn)", "starting_structure": "a measured one from the Crystallography Open Database"}, "ground_state": {"method": "r²SCAN+U", "program": "dft", "energy_above_hull_meV_per_atom": 0, "magnetic_order": "antiferromagnetic", "kind_of_order_is_decided_in_this_method": false}, "notes_on_the_results": {"notes": ["Every transition is moved up by 0.59 eV, which makes the least direct gap 5.44 eV, as in HSE06. That is also its band gap.", "The transition across r²SCAN+U's least direct gap is forbidden or nearly so: its Kane energy 2|p|²/m is under 0.01 eV. The first transition at that point whose mean Kane energy is 1 eV or more lies 1.15 eV higher.", "Direct absorption that is under 1 per μm, but can still matter in a thick piece, begins at the least direct gap of 5.44 eV.", "Some polarisation reaches 1 per μm at 6.03 eV, and at 6.12 eV all of them do, a spread of 0.09 eV.", "Up to 12 eV, the mean ε₂, smoothed, has peaks of 1.8 at 7.3 eV, 2.8 at 9.0 eV, 4.4 at 10.5 eV and 4.2 at 11.4 eV.", "The remaining notes are on the crystal's structure and ground state.", "The magnetic order is undecided, since the lowest states are too close to rank with confidence. The spins lie 7.9 Å or more apart and hardly couple, so they would be paramagnetic at all but the lowest temperatures.", "The gap depends on the order: in r²SCAN+U and on the same k-points, another state, with a net moment of 5.0 μB per formula unit, has a gap that is 0.13 eV narrower."]}, "run_times": {"this_property": ["HSE06 single point with band energies (30 atoms, 8 k-points, bands at 3 k-points, spin-polarised): 66 s on 16 vCPUs (AMD EPYC).", "r²SCAN+U single point with independent-particle optics, 2 runs (30 atoms, 64 k-points, spin-polarised): 34 s (1 k-point for the optics, 84 empty bands) and 23 min (139 empty bands) on 16 vCPUs (AMD EPYC).", "Together these used 6.7 vCPU-hours."]}}